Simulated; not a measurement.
{"formula": "Ag2AuZn3", "space_group": "Fmmm", "property": "optical response and colour of a metal", "method": {"name": "r²SCAN", "program": "dft", "known_error": "In our tests on 21 metals, its reflectance near 633 nm missed the measured one by 4 percentage points in the median, but by 19 to 28 in copper, TiN and AuAl₂, and in an earlier test by 38 in VN."}, "notes": ["The spectrum is that of independent particles, without local fields or spin–orbit coupling. The free electrons' damping isn't calculated, but taken as 0.1 eV. The transitions between bands are smeared by 0.1 eV, and their lifetimes, which would smooth peaks and dips, are left out.", "A reflectance is a flat surface's at normal incidence, and the colour is that of its mirror reflection in daylight. They and ε are means over polarisations. The film is free-standing and has that mean ε, and the sunlight is AM1.5G. The sphere is far smaller than the wavelength, and a value for a range is a mean over photon energy.", "r²SCAN puts the filled d bands of Ag too high, so any transitions from them begin too low, in a true metal by some tenths of an eV.", "The lowest plasmon is taken as the first energy at which ε₁ rises through zero with an ε₂ under 2, or under 5 if that zero is sharp."], "values": {"unscreened_plasma_energy_of_free_electrons_eV": 7.06, "least_unscreened_plasma_energy_over_polarisations_eV": 6.63, "polarisation_of_plasmon_and_onset": "none, as they are those of the mean ε", "lowest_plasmon_eV": null, "interband_onset_eV": null, "reflectance_percent": {"450 nm": 67, "550 nm": 74, "633 nm": 80, "650 nm": 81}, "permittivity_at_633_nm": {"ε1": -21, "ε2": 14}, "interband_ε2": {"0.5 eV": 102, "0.75 eV": 39, "1 eV": 25, "1.25 eV": 24, "1.5 eV": 27, "2 eV": 13, "3 eV": 9.0, "5 eV": 3.4}, "plasmonic_quality_−ε1/ε2_at_633_nm": 1.4, "colour_CIELAB": {"L*": 89, "a*": 3, "b*": 6, "C*": 7}, "sunlight_absorbed_by_an_opaque_piece_percent": 21, "daylight_through_a_10_nm_film_percent": 28, "width_of_hyperbolic_range_eV": 0.0, "absorption_of_a_small_sphere_in_water_um2_per_um3": {"400 to 700 nm": 16, "700 to 1350 nm": 2.3}, "mean_interband_ε2_from_800_to_2500_nm": 36}, "structure": {"cell": {"a": 5.585, "b": 8.845, "c": 15.37}, "sites": [["Ag", "8f", 0.25, 0.25, 0.25], ["Ag", "8g", 0.2449, 0, 0], ["Au", "8i", 0, 0, 0.3351], ["Zn", "8i", 0, 0, 0.1672], ["Zn", "16m", 0, 0.2484, 0.0822]], "relaxed_in": "r²SCAN", "starting_structure": "a calculated one from the Alexandria database"}, "ground_state": {"method": "r²SCAN", "program": "dft", "energy_above_hull_meV_per_atom": 42, "magnetic_order": "none"}, "notes_on_the_results": {"notes": ["The free electrons' plasma energy is 7.06 eV (6.6 along a, 7.2 along b and 7.4 along c). The mean ε₁ first rises through zero at 8.17 eV, but with an ε₂ of 2.5 that is too damped to count as a plasmon. With such a loss a zero counts only if its width is under a fifth of its energy, and this one's width is more than that energy. The mean ε has no plasmon up to 22 eV.", "The mean ε₂ of the transitions between bands is already over 1 at 0.3 eV, the lowest energy that is looked at, so no onset is given.", "The absorption of a small sphere of it in water has no strong, clear peak between 0.5 and 5 eV, but rises to 139 μm² per μm³ by 5 eV. The sphere's plasmon needs ε₁ near −3.5 and a small ε₂.", "From 7.86 eV to 8 eV, the highest that is looked at, ε₁ is negative for one polarisation and positive for another. But to count as hyperbolic it has to be larger in size than ε₂ in both, and no such range is 0.05 eV wide. Within that stretch it comes nearest at 7.99 eV, where ε is −0.04 + 2.6i along a, −0.06 + 2.5i along b and 0.04 + 2.5i along c."]}, "run_times": {"this_property": ["r²SCAN single point with independent-particle optics (12 atoms, 300 k-points, 150-point k-mesh for the optics, 152 bands, k·p interpolation between the k-points): 2.9 min on 4 vCPUs (AMD EPYC)."]}}